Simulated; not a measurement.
{"formula": "ZnMn2O4", "space_group": "I4_1/amd", "property": "relaxed structure and ground state", "method": {"name": "SCAN", "program": "VASP 6.6.1", "in_general": "The crystal is relaxed with density functional theory in VASP, a plane-wave PAW code, using SCAN, a meta-GGA functional, with spin. DFT starts from a learned potential's guess (PET-MAD or PET-OMat) where that lies near the starting structure, and from the starting structure too where the guess goes far. A few collinear magnetic orders are tried wherever a moment survives, and the relaxation keeps the starting symmetry unless such an order lowers it. All this is at 0 K, for perfectly ordered crystals, without zero-point energy, spin–orbit coupling, a Hubbard U or long-range dispersion forces. VASP gives the energies, forces and stresses, and our own optimiser moves the atoms and the cell, with the stress corrected for the finite cutoff."}, "structure": {"origin_choice": 2, "cell": {"a": 5.694, "c": 9.222}, "sites": [["Zn", "4a", 0, 0.75, 0.125], ["Mn", "8d", 0, 0, 0.5], ["O", "16h", 0, 0.0246, 0.2544]], "relaxed_in": "SCAN", "starting_structure": "a measured one from the Crystallography Open Database", "before_relaxation": {"space_group": "I4_1/amd", "origin_choice": 2, "cell": {"a": 5.722, "c": 9.236}, "sites": [["Zn", "4a", 0, 0.75, 0.125], ["Mn", "8d", 0, 0, 0.5], ["O", "16h", 0, 0.023, 0.261]]}}, "values": {"volume_Å3_per_atom": 10.68, "density_g_per_cm3": 5.32, "formation_energy_eV_per_atom": -1.994, "band_gap_eV": 1.46, "least_direct_gap_eV": 1.52, "magnetic_order": "antiferromagnetic", "net_spin_moment_μB_per_formula_unit": 0.0, "largest_atomic_spin_moment_μB": 3.2}, "measured": ["Measured at an unlisted temperature: a = 5.722 Å and c = 9.236 Å (Annales de Chimie, page 301, 1972; COD 9012842). The relaxed volume is 1.1% smaller. In the measured cell, the relaxed fractional coordinates put every atom within 0.07 Å of its measured place."], "notes_on_the_results": {"notes": ["Relaxed ZnMn₂O₄: space group I4_1/amd, 14 atoms in the primitive cell, 10.68 Å³ per atom, 5.32 g/cm³", "Neighbours: Zn has 4 O at 1.97 Å [ZnO₄ tetrahedron, angles 105 to 112°]. Mn has 6 O (4 at 1.92 and 2 at 2.27 Å) [MnO₆ octahedron, uneven bonds, angles 84 to 96°]. O has 3 Mn (2 at 1.92 and 1 at 2.27 Å) and 1 Zn at 1.97 Å. The shortest Mn–Mn distance is 2.85 Å, Zn–Mn 3.39 Å and Zn–Zn 3.66 Å.", "Formation energy: −1.994 eV per atom, from hcp Zn (space group P6_3/mmc), antiferromagnetic δ-Mn (space group Im-3m, not its usual form) and O₂ molecules.", "Magnetism: antiferromagnetic, with no net moment. Spins are opposed in all of the Mn–Mn pairs at 2.85 Å and in half at 3.06 Å. The spins form alternating (110) layers, 2.0 Å apart. The moments within atomic spheres, whose radii are about 0.4 of each atom's shortest bond and so grow with it, are Mn ±3.20, O ±0.05 μB.", "This is the lowest state found from eight collinear starts. On the structure relaxed from parallel spins, rougher runs with fewer k-points give the states these energies in meV per Mn, by the share of Mn–Mn pairs that are opposed: this order (all at 2.85 Å, half at 3.07 Å and all at 5.44 Å), −68; all at 2.85 Å, half at 3.07 Å and none at 5.44 Å, −66; half at 2.85 Å, 3/4 at 3.07 Å and half at 5.44 Å, −45; half at 2.85 Å, half at 3.07 Å and half at 5.44 Å, −40; parallel, 0. With each relaxed and with the full k-points, this state lies 69 meV per Mn below parallel spins. In the rougher runs, another order has nearly this one's energy, and a gap in SCAN that is about 0.3 eV narrower. The list leaves out further states, from −34 up.", "This order strains the crystal by up to 0.5%, which is averaged out in the structure above.", "Band gap (SCAN): 1.46 eV, indirect, from the zone-boundary point k = (0.5, 0.5, 0) to a point near k = (0.5, 0.5, 0.42). At their nearest, the two edges' k-points lie 0.29 Å⁻¹ apart. The least direct gap is 1.52 eV, at a point near k = (0.5, 0.5, 0.5). Here k is in the reciprocal axes of the conventional cell."]}, "run_times": {"this_calculation": ["VASP, SCAN single point, 10 runs (spin-polarised, light settings): from 4.4 min (14 atoms, 3×3×3 k-mesh) to 14 min (28 atoms, 16 k-points) on 4 vCPUs, summing to 83 min.", "VASP, SCAN single point, 2 runs (14 atoms, 128 k-points, spin-polarised): 5.6 to 6.8 min each on 16 vCPUs (Intel Xeon).", "The learned potential PET-OMat, finite-difference Hessian to precondition DFT's relaxation, 2 runs (14 atoms): 7 to 8 s each on 4 vCPUs (Intel Xeon).", "VASP, SCAN relaxation, 2 runs (14 atoms, 32 k-points, spin-polarised, 4 steps): 11 to 15 min each on 16 vCPUs (Intel Xeon).", "VASP, SCAN single point with band energies (14 atoms, 128 k-points, bands at 217 k-points, spin-polarised): 48 min on 16 vCPUs (Intel Xeon).", "Together these used 29 vCPU-hours."]}}